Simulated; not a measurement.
{"formula": "Hf3Ir2PdAl3", "space_group": "P-62m", "property": "orbital make-up of the electronic states", "method": {"name": "r²SCAN, with Löwdin's projections of the states", "program": "our DFT code", "known_error": "In our tests on 61 crystals, our DFT code and VASP agreed within 0.05 eV on a centre and 1 point on a share nine times in ten, but another choice of orbitals often changes a share by 10 to 60% of itself, and typically moves a centre by 0.1 eV, or by 0.3 for an early metal's d and 0.7 for a metal's p."}, "notes": ["Our DFT code projects the states on free atoms' orbitals, made orthogonal by Löwdin's method, and our own script averages over energy, so counts and shares are approximate.", "A shell's centre is the mean energy of the middle 80% of its filled states, over all its element's atoms, and its marks are the means around their 10% and 90% points. Its count includes its share of the bonds, so a formally empty shell has one too.", "Energies are from the Fermi level, and states are counted down to −12 eV, or −17 for Hf 5d and Al 3p. A shell may have gaps between its marks, so its centre is a mean and needn't be a level. Weight in a distant band can pull a mark far out, and the centre too.", "Densities of states are of both spins, and are converged to about 5%, except beside narrow peaks and in dips. Those at the Fermi level are averaged over about 0.1 eV, so beside a steep edge they take in its tail.", "The rest of the states lies in shells that aren't named, such as most elements' outer s, or in no orbital, as between the atoms. Most metals' empty p shells aren't projected on, so their neighbours' counts and shares take in part of that weight.", "These states are calculated without spin–orbit coupling, which would split Hf 5d and Ir 5d."], "structure": {"cell": {"a": 7.263, "c": 3.356}, "sites": [["Hf", "3f", 0.4033, 0, 0], ["Ir", "2d", "1/3", "2/3", 0.5], ["Pd", "1a", 0, 0, 0], ["Al", "3g", 0.7358, 0, 0.5]], "relaxed_in": "r²SCAN", "starting_structure": "a calculated one from the Open Quantum Materials Database"}, "values": {"filled_shells": {"Hf 5d": {"electrons_per_atom": 3.0, "centre_eV": -2.92, "lower_mark_eV": -5.8, "upper_mark_eV": -0.6}, "Ir 5d": {"electrons_per_atom": 8.0, "centre_eV": -3.36, "lower_mark_eV": -4.8, "upper_mark_eV": -1.6}, "Pd 4d": {"electrons_per_atom": 9.3, "centre_eV": -4.3, "lower_mark_eV": -5.7, "upper_mark_eV": -2.7}, "Al 3p": {"electrons_per_atom": 2.3, "centre_eV": -3.25, "lower_mark_eV": -6.7, "upper_mark_eV": -0.5}}, "states_at_the_fermi_level_per_eV_per_atom": 0.49, "mean_states_per_eV_per_atom_in_ranges_from_the_fermi_level": {"−1.5 to 0 eV": 0.55, "−0.3 to 0 eV": 0.41, "0 to 0.3 eV": 0.32, "0 to 1.5 eV": 0.45}, "shares_at_the_fermi_level_percent": {"Hf 5d": 36, "Ir 5d": 26, "Al 3p": 25, "Pd 4d": 3, "the rest": 10}, "states_at_the_fermi_level_per_eV_per_atom_of_its_element": {"Hf 5d": 0.52, "Ir 5d": 0.56, "Pd 4d": 0.13, "Al 3p": 0.37}}, "ground_state": {"method": "r²SCAN", "program": "our DFT code", "energy_above_hull_meV_per_atom": 0, "magnetic_order": "none"}, "notes_on_the_results": {"notes": ["Within 1.5 eV of the Fermi level the density of states, per eV and atom and averaged over about 0.1 eV, is highest (0.95) at +1.35 eV. Within 1.5 eV of the Fermi level it is lowest (0.18) at +0.35 eV."]}, "run_times": {"this_property": ["Our DFT code, r²SCAN single point with density of states (9 atoms, 396 k-points, 2,420-point k-mesh for the density of states): 24 s on 16 vCPUs (AMD EPYC)."]}}